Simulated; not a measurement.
{"formula": "Sr2MgAs2", "space_group": "Cmc2_1", "property": "band gap", "method": {"name": "HSE06, without phonons or spin–orbit coupling, but for the values that name the coupling", "program": "dft", "known_error": "In our tests on 150 semiconductors to which it gave 1 to 4 eV, HSE06 missed the measured gap by 0.3 eV on average, and was up to about 1 eV too narrow in ionic ones."}, "notes": ["In our tests on 16 gaps under 4 eV, HSE06 with the coupling was 0.2 eV narrower than measured on average, and it can be 1 eV narrower in an ionic crystal.", "Coordinates of k are in the reciprocal axes of the conventional cell."], "values": {"band_gap_eV": 1.84, "gap_type": "indirect", "valence_top_at": "Γ", "conduction_bottom_at": "zone-boundary point k = (0, 1, 0)", "least_direct_gap_eV": 1.89, "least_direct_gap_at": "Γ", "band_gap_with_spin_orbit_eV": 1.78}, "structure": {"cell": {"a": 4.438, "b": 16.758, "c": 7.66}, "sites": [["Sr", "4a", 0, 0.0366, 0], ["Sr", "4a", 0, 0.2037, 0.3339], ["Mg", "4a", 0, 0.405, 0.1493], ["As", "4a", 0, 0.1713, 0.7329], ["As", "4a", 0, 0.44, 0.7966]], "relaxed_in": "r²SCAN+rVV10", "starting_structure": "a calculated one, made by putting other elements into a structure from the Materials Project or the Crystallography Open Database and relaxing it with the learned potential PET-OMat"}, "ground_state": {"method": "r²SCAN+rVV10", "program": "dft", "energy_above_hull_meV_per_atom": 0, "band_gap_eV": 1.56, "magnetic_order": "none"}, "notes_on_the_results": {"notes": ["The gap with spin–orbit coupling is HSE06's, less the 0.06 eV that the coupling takes from the gap in r²SCAN on this structure."]}, "run_times": {"this_property": ["HSE06 single point with band energies (10 atoms, 45 k-points, bands at 5 k-points): 29 s on 16 vCPUs (AMD EPYC).", "r²SCAN single point, 2 runs (10 atoms): 8 s (45 k-points) and 20 s (160 k-points) on 4 vCPUs (AMD EPYC).", "r²SCAN single point with band energies, 2 runs (10 atoms, 45 k-points): 11 s (bands at 9 k-points) and 27 s (bands at 62 k-points) on 4 vCPUs (AMD EPYC).", "r²SCAN+SOC single point with band energies (10 atoms, 45 k-points, with a search for the band edges over many further k-points): 36 s on 16 vCPUs (AMD EPYC).", "Together these used 22 vCPU-minutes.", "Of these, the runs added for a study of the band edges with spin–orbit coupling (methods run: r²SCAN, r²SCAN+SOC) used 14 vCPU-minutes.", "A calculation may also rest on runs that weren't added for it."]}}